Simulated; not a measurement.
{"formula": "AlAsO4", "space_group": "I4_1md", "property": "refractive index and optical absorption", "method": {"name": "r²SCAN by independent particles, moved to HSE06's gap, without excitons, local fields, phonons or spin–orbit coupling", "program": "dft", "known_error": "In our tests on 54 crystals with direct gaps over 1.2 eV, it missed the refractive index measured below the gap by 3% on average, while Abbe numbers were about a quarter too high, and absorption near the edge was often only half the measured."}, "notes": ["The onsets share the error of HSE06's gap. In our tests on 150 semiconductors to which it gave 1 to 4 eV, HSE06 missed the measured gap by 0.3 eV on average, and was up to about 1 eV too narrow in ionic ones.", "The remaining notes are on the crystal's structure and ground state.", "The gap in r²SCAN is typically 20 to 30% too narrow, by our tests."], "caution": "The crystal's structure or ground state is in some doubt; see the notes after the results.", "structure": {"cell": {"a": 6.166, "c": 5.658}, "sites": [["Al", "4a", 0, 0, 0], ["As", "4a", 0, 0, 0.4805], ["O", "8b", 0, 0.1906, 0.7352], ["O", "8b", 0, 0.1954, 0.2514]], "relaxed_in": "r²SCAN", "starting_structure": "a calculated one from the Open Quantum Materials Database"}, "values": {"refractive_index_at_long_wavelengths": 1.9, "electronic_permittivity": 3.61, "refractive_index_at_589_nm": 1.93, "refractive_index_at_589_nm_by_polarisation": {"across c": 1.91, "along c": 1.97}, "birefringence_at_long_wavelengths": 0.059, "birefringence_at_589_nm": 0.054, "abbe_number": 38, "onset_of_direct_absorption_at_1_per_μm_eV": 3.57, "onset_above_band_gap_eV": 0.67, "onset_of_direct_absorption_at_10_per_μm_eV": 5.16, "direct_absorption_at_589_nm_per_μm": 0, "efficiency_of_an_ideal_solar_cell_0.5_μm_thick_by_direct_absorption_percent": 1.0}, "measured": ["Measured on AlAsO4 (trigonal, P3121): refractive index 1.596 (at 589.6 nm).", "Measured on AlAsO4 (alarsite, P3121): refractive index 1.596 (at 589 nm, in the basal plane).", "Measured on AlAsO4 (alloy, P42/mnm): refractive index 1.95 (at 589 nm, along c)."], "ground_state": {"method": "r²SCAN", "program": "dft", "energy_above_hull_meV_per_atom": 22, "magnetic_order": "none"}, "notes_on_the_results": {"notes": ["Every transition is moved up by 1.22 eV, which makes the least direct gap 2.90 eV, as in HSE06. That is also its band gap.", "The transition across r²SCAN's least direct gap, at Γ, is forbidden or nearly so: its Kane energy 2|p|²/m is under 0.01 eV. The first transition at that point whose mean Kane energy is 1 eV or more lies 0.63 eV higher.", "Direct absorption that is under 1 per μm, but can still matter in a thick piece, begins at the least direct gap of 2.90 eV.", "Some polarisation reaches 1 per μm at 3.54 eV, and at 4.51 eV all of them do, a spread of 0.96 eV. By axis, it is first reached at 3.54 eV across c and 4.51 eV along c.", "Up to 10 eV, the mean ε₂, smoothed by 0.1 eV, has peaks of 1.5 at 7.0 eV and 2.0 at 8.6 eV.", "Sunlight (AM1.5G) offers 2.5 mA/cm² above the band gap of 2.90 eV, of which a film 500 nm thick on a mirror, with no reflection at its front, absorbs 0.4. With only the radiative loss of a perfect absorber with that gap, a film's efficiency would be 1.0%.", "The remaining notes are on the crystal's structure and ground state.", "The crystal lies 22 meV per atom above another structure of this formula, a measured one (COD 9008401) in space group P3_221."]}, "run_times": {"this_property": ["HSE06 single point (12 atoms, 5×5×5 k-mesh): 10 s on 16 vCPUs (Intel Xeon).", "r²SCAN single point with independent-particle optics (12 atoms, 192 k-points, 71 bands, k·p interpolation between the k-points): 31 s on 4 vCPUs (Intel Xeon).", "r²SCAN single point with independent-particle optics (12 atoms, 192 k-points, 1 k-point for the optics, 16 empty bands): 14 s on 4 vCPUs (Intel Xeon).", "Together these used 5.7 vCPU-minutes."]}}